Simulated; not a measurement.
{"formula": "TiNiSb", "space_group": "F-43m", "property": "orbital make-up of the electronic states", "method": {"name": "r²SCAN, with Löwdin's projections of the states", "program": "our DFT code", "known_error": "In our tests on 61 crystals, our DFT code and VASP agreed within 0.05 eV on a centre and 1 point on a share nine times in ten, but another choice of orbitals often changes a share by 10 to 60% of itself, and typically moves a centre by 0.1 eV, or by 0.3 for an early metal's d and 0.7 for a metal's p."}, "notes": ["Our DFT code projects the states on free atoms' orbitals, made orthogonal by Löwdin's method, and our own script averages over energy, so counts and shares are approximate.", "A shell's centre is the mean energy of the middle 80% of its filled states, over all its element's atoms, and its marks are the means around their 10% and 90% points. Its count includes its share of the bonds, so a formally empty shell has one too.", "Energies are from the Fermi level, and states are counted down to −12 eV, or −17 for Ti 3d, Sb 5s and Sb 5p. A shell may have gaps between its marks, so its centre is a mean and needn't be a level. Weight in a distant band can pull a mark far out, and the centre too.", "Densities of states are of both spins, and are converged to about 5%, except beside narrow peaks and in dips. Those at the Fermi level are averaged over about 0.1 eV, so beside a steep edge they take in its tail.", "The rest of the states lies in shells that aren't named, such as most elements' outer s, or in no orbital, as between the atoms. Most metals' empty p shells aren't projected on, so their neighbours' counts and shares take in part of that weight.", "These states are calculated without spin–orbit coupling, which would split Sb 5p."], "caution": "The crystal's structure or ground state is in some doubt; see the notes after the results.", "values": {"filled_shells": {"Ti 3d": {"electrons_per_atom": 3.0, "centre_eV": -2.62, "lower_mark_eV": -5.7, "upper_mark_eV": -0.2}, "Ni 3d": {"electrons_per_atom": 8.9, "centre_eV": -3.19, "lower_mark_eV": -4.6, "upper_mark_eV": -2.1}, "Sb 5s": {"electrons_per_atom": 1.6, "centre_eV": -11.23, "lower_mark_eV": -12.1, "upper_mark_eV": -8.3}, "Sb 5p": {"electrons_per_atom": 3.9, "centre_eV": -4.66, "lower_mark_eV": -6.6, "upper_mark_eV": -2.2}}, "states_at_the_fermi_level_per_eV_per_atom": 0.73, "mean_states_per_eV_per_atom_in_ranges_from_the_fermi_level": {"−1.5 to 0 eV": 0.23, "−0.3 to 0 eV": 0.67, "0 to 0.3 eV": 1.13, "0 to 1.5 eV": 1.45}, "shares_at_the_fermi_level_percent": {"Ti 3d": 67, "Ni 3d": 23, "Sb 5p": 6, "the rest": 3}, "states_at_the_fermi_level_per_eV_per_atom_of_its_element": {"Ti 3d": 1.47, "Ni 3d": 0.5, "Sb 5s": 0.009, "Sb 5p": 0.14}}, "structure": {"cell": {"a": 5.917}, "sites": [["Ti", "4a", 0, 0, 0], ["Ni", "4c", 0.25, 0.25, 0.25], ["Sb", "4b", 0.5, 0.5, 0.5]], "relaxed_in": "r²SCAN", "starting_structure": "a measured one from the Crystallography Open Database"}, "ground_state": {"method": "r²SCAN", "program": "our DFT code", "energy_above_hull_meV_per_atom": 52, "magnetic_order": "antiferromagnetic"}, "notes_on_the_results": {"notes": ["Within 1.5 eV of the Fermi level the density of states, per eV and atom and averaged over about 0.1 eV, is highest (2.30) at +0.35 eV. It stays above half of that from +0.18 to +0.83 eV. Unaveraged, it is under 0.002, as in a gap or a very light band, from about −1.38 to −0.73 eV.", "The remaining notes are on the crystal's structure and ground state.", "Learned potentials relaxed some other structures of this formula and put them higher, and DFT didn't calculate them, so one may still be lower.", "DFT often gives a metal weak moments that the real one lacks, so this one's may not be real."]}, "run_times": {"this_property": ["Our DFT code, r²SCAN single point with density of states (6 atoms, 10×10×10 k-mesh, 18×18×18 k-mesh for the density of states, spin-polarised): 41 s on 16 vCPUs (AMD EPYC)."]}}